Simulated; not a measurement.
{"formula": "CsK2TlBr6", "space_group": "R3", "property": "relaxed structure and formation energy", "method": {"name": "r²SCAN+rVV10", "program": "dft"}, "notes": ["The values with spin–orbit coupling rest on a further run, with no atom moved. All the others leave it out.", "The hull is built from a list of measured and predicted phases of these elements, in the same method. Most of those were relaxed by a learned potential and then loosely by DFT, which in a few left the potential's cell as it was.", "Without spin–orbit coupling, which lowers free atoms of Tl, Pb, Bi and Po, the cohesive energy is too high.", "A label such as K1 counts that element's sites, in the structure's order.", "The formation energy is relative to bcc Cs, bcc K, hcp Tl and solid Br₂.", "Our list of phases has no other structure of this formula, so none was compared.", "The gap of a halide in r²SCAN+rVV10 is typically 25 to 35% too narrow, by our tests."], "structure": {"cell": {"a": 8.107, "c": 20.812}, "sites": [["Cs", "3a", 0, 0, 0], ["K", "3a", 0, 0, 0.2009], ["K", "3a", 0, 0, 0.7248], ["Tl", "3a", 0, 0, 0.522], ["Br", "9b", 0.0597, 0.3733, 0.1144], ["Br", "9b", 0.0831, 0.7012, 0.2716]], "relaxed_in": "r²SCAN+rVV10", "before_relaxation": {"source": "a calculated one from the Alexandria database", "space_group": "R3", "cell": {"a": 8.256, "c": 21.71}, "sites": [["Cs", "3a", 0, 0, 0], ["K", "3a", 0, 0, 0.2018], ["K", "3a", 0, 0, 0.7177], ["Tl", "3a", 0, 0, 0.517], ["Br", "9b", 0.0579, 0.371, 0.1131], ["Br", "9b", 0.0753, 0.6858, 0.2647]]}}, "values": {"formation_energy_eV_per_atom": -1.408, "energy_above_hull_meV_per_atom": 67, "cohesive_energy_eV_per_atom": 2.79, "band_gap_eV": 2.2, "gap_is_direct": false, "least_direct_gap_eV": 2.32, "density_g_per_cm3": 3.76, "volume_Å3_per_atom": 39.49, "magnetic_order": "none", "formation_energy_with_spin_orbit_eV_per_atom": -1.399, "band_gap_with_spin_orbit_eV": 2.13, "least_direct_gap_with_spin_orbit_eV": 2.22, "dimensions_of_bonding": 3, "is_polar": true, "nearest_neighbours_Å": {"Tl–Br": 2.77, "K–Br": 3.18, "Cs–Br": 3.45}, "neighbours": {"Cs": "6 Br (3 at 3.45 and 3 at 3.69 Å) [CsBr₆ octahedron, angles 82 to 107°]", "K1": "6 Br (3 at 3.18 and 3 at 3.34 Å)", "K2": "6 Br (3 at 3.25 and 3 at 3.32 Å)", "Tl": "6 Br (3 at 2.77 and 3 at 2.78 Å) [TlBr₆ octahedron, angles 86 to 97°]", "Br1": "1 Tl at 2.77 Å, 2 K at 3.25 and 3.34 Å and 1 Cs at 3.69 Å", "Br2": "1 Tl at 2.78 Å, 2 K at 3.18 and 3.32 Å and 1 Cs at 3.45 Å"}, "lowest_mixture_of_other_formulas": [{"formula": "Cs3Tl2Br9", "space_group": "R-3c", "share_of_atoms": 0.467, "formation_energy_eV_per_atom": -1.289, "structure_is_by_analogy": true}, {"formula": "KBr", "space_group": "Fm-3m", "share_of_atoms": 0.333, "formation_energy_eV_per_atom": -1.979, "structure_is_from": "the Materials Project"}, {"formula": "KTlBr4", "space_group": "Pnna", "share_of_atoms": 0.2, "formation_energy_eV_per_atom": -1.072, "structure_is_from": "the Materials Project"}], "energy_above_that_mixture_meV_per_atom": 67}, "notes_on_the_results": {"notes": ["DFT reaches this structure both by itself and after a learned potential has taken the relaxation's first steps. No distortion of lower symmetry was looked for, except any that an order of spins or orbitals brings, so the crystal may be unstable against one.", "No moments survive from a start with parallel spins.", "The band gap is indirect, from the zone-boundary point k = (0.5, 0, 0.5) to Γ. The least direct gap lies at Γ. Here k is in the reciprocal axes of the conventional cell."], "on_the_method": {"known_error": "On compounds with a large volume per atom in our tests, it missed measured formation enthalpies by 0.06 eV per atom and volumes by 1.7% on average. Its competing phases and elements may have used any of our builds. Put on one zero, their energies agreed within 0.13 meV per atom in nine of ten, but about one magnetic run in fifty ended in another state."}}, "run_times": {"relaxation_and_ground_state": ["The learned potential PET-MAD, first guess at the structure, which DFT may not use (10 atoms): 15 s on 4 vCPUs (AMD EPYC).", "r²SCAN+rVV10 single point, 3 runs (10 atoms): from 7 s (16 k-points) to 22 s (3×3×3 k-mesh, spin-polarised) on 4 vCPUs (Intel Xeon), summing to 45 s.", "r²SCAN+rVV10 relaxation, 2 runs (10 atoms): 19 s (16 k-points, 5 steps) and 27 s (3×3×3 k-mesh, 6 steps) on 4 vCPUs (Intel Xeon).", "r²SCAN+rVV10 relaxation (10 atoms, 100 k-points, 2 steps): 11 s on 16 vCPUs (Intel Xeon).", "r²SCAN+rVV10 single point with band energies (10 atoms, 3×3×3 k-mesh, bands at 44 k-points): 9 s on 16 vCPUs (Intel Xeon).", "r²SCAN+rVV10 single point with band energies (10 atoms, 3×3×3 k-mesh, bands at 26 k-points): 18 s on 4 vCPUs (Intel Xeon).", "r²SCAN+rVV10+SOC single point with band energies (10 atoms, 16 k-points, bands at 9 k-points): 11 s on 16 vCPUs (Intel Xeon).", "Together these used 17 vCPU-minutes."]}}